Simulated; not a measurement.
{"formula": "CaMoO4", "space_group": "I4_1/a", "property": "relaxed structure and ground state", "method": {"name": "vdW-DF2", "program": "VASP 6.6.1", "in_general": "The crystal is relaxed with density functional theory in VASP, a plane-wave PAW code, using vdW-DF2, a nonlocal van der Waals functional, with spin. DFT starts from a learned potential's guess (PET-MAD or PET-OMat) where that lies near the starting structure, and from the starting structure too where the guess goes far. A few collinear magnetic orders are tried wherever a moment survives, and the relaxation keeps the starting symmetry unless such an order lowers it. All this is at 0 K, for perfectly ordered crystals, without zero-point energy, spin–orbit coupling or a Hubbard U. VASP gives the energies, forces and stresses, and our own optimiser moves the atoms and the cell, with the stress corrected for the finite cutoff."}, "values": {"volume_Å3_per_atom": 13.87, "density_g_per_cm3": 3.99, "formation_energy_eV_per_atom": -2.926, "band_gap_eV": 3.18, "least_direct_gap_eV": 3.18, "magnetic_order": "none"}, "structure": {"origin_choice": 2, "cell": {"a": 5.337, "c": 11.683}, "sites": [["Ca", "4a", 0, 0.25, 0.125], ["Mo", "4b", 0, 0.25, 0.625], ["O", "16f", 0.1466, 0.0051, 0.7089]], "relaxed_in": "vdW-DF2", "starting_structure": "a measured one from the Crystallography Open Database", "before_relaxation": {"space_group": "I4_1/a", "origin_choice": 2, "cell": {"a": 5.224, "c": 11.428}, "sites": [["Ca", "4a", 0, 0.25, 0.125], ["Mo", "4b", 0, 0.25, 0.625], ["O", "16f", 0.1481, 0.0066, 0.7094]]}}, "measured": ["Measured at 298 K: a = 5.224 Å and c = 11.428 Å (Murai et al., Journal of Mineralogical and Petrological Sciences, 2023; COD 1570754). The relaxed volume is 6.7% larger. In the measured cell, the relaxed fractional coordinates put every atom within 0.02 Å of its measured place."], "notes_on_the_results": {"notes": ["Relaxed CaMoO₄: space group I4_1/a, 12 atoms in the primitive cell, 13.87 Å³ per atom, 3.99 g/cm³", "Neighbours: Ca has 8 O (4 at 2.50 and 4 at 2.52 Å) [CaO₈ triangular dodecahedron]. Mo has 4 O at 1.81 Å [MoO₄ tetrahedron, angles 107 to 115°]. O has 1 Mo at 1.81 Å and 2 Ca at 2.50 and 2.52 Å. The shortest Ca–Mo distance is 3.77 Å, Ca–Ca 3.96 Å and Mo–Mo 3.96 Å.", "Formation energy: −2.926 eV per atom, from fcc Ca (space group Fm-3m), bcc Mo (space group Im-3m) and O₂ molecules.", "Magnetism: no moments survive from a start with parallel spins.", "Band gap (vdW-DF2): 3.18 eV, direct, at Γ."]}, "run_times": {"this_calculation": ["VASP, vdW-DF2 single point, 2 runs (12 atoms): 63 s (32 k-points, spin-polarised, light settings) and 70 s (128 k-points) on 16 vCPUs (AMD EPYC).", "The learned potential PET-OMat, finite-difference Hessian to precondition DFT's relaxation (12 atoms): 10 s on 4 vCPUs (AMD EPYC).", "VASP, vdW-DF2 relaxation (12 atoms, 32 k-points, 4 steps): 73 s on 16 vCPUs (AMD EPYC).", "VASP, vdW-DF2 single point with band energies (12 atoms, 75 k-points, bands at 83 k-points): 2.0 min on 16 vCPUs (AMD EPYC).", "Together these used 88 vCPU-minutes."]}}